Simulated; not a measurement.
{"formula": "Cu2HgGeTe2Se2", "space_group": "C2", "property": "point defect", "of": {"defect": "F on Se's site"}, "method": {"name": "HSE06 supercell at one k-point, with the atoms held where r²SCAN+rVV10 left them after a search in PBEsol, and corrected for its size", "program": "VASP 6.6.1, with our DFT code for the band gap and the permittivities, and pydefect 0.10.1 for the correction", "known_error": "Twenty donors' levels were 0.13 eV from measured ones on average, but the eight deeper than 0.1 eV were 0.3 off and the worst 1.2; those tests had no host whose gap r²SCAN closes."}, "notes": ["A shallow level's depth isn't the hybrid's own, since the model takes its mass and permittivity from the study in r²SCAN.", "The remaining notes are on the crystal's structure and ground state.", "r²SCAN+rVV10 puts Cu's and Ag's filled d levels too high, so such a compound's gap is typically 0.6 to 1.1 eV too narrow, and can close."], "caution": "Some of these results are doubtful; see the notes after them.", "structure": {"cell": {"a": 12.838, "b": 5.965, "c": 5.95, "beta": 116.75}, "sites": [["Cu", "4c", 0.2498, 0, 0.2773], ["Hg", "2a", 0, 0.5035, 0], ["Ge", "2b", 0, 0.0315, 0.5], ["Te", "4c", 0.1416, 0.7773, 0.8699], ["Se", "4c", 0.134, 0.2424, 0.3976]], "relaxed_in": "r²SCAN+rVV10", "starting_structure": "a calculated one from the Open Quantum Materials Database"}, "values": {"host_band_gap_eV": 0.42, "stable_charges": [1, 0], "transition_levels": [{"charges": "+1/0", "above_valence_band_eV": 0.42, "below_conduction_band_eV": 0.0, "kind": "shallow donor"}]}, "ground_state": {"method": "r²SCAN+rVV10", "program": "our DFT code", "energy_above_hull_meV_per_atom": 20, "magnetic_order": "none"}, "notes_on_the_results": {"notes": ["Charges from +1 to −3 were calculated, in a supercell of 48 atoms whose images lie 11.1 Å apart. There, at one mean-value k-point, away from Γ, VASP relaxed 21 defect structures with PBEsol, and then, with r²SCAN+rVV10, the best at each charge that the defect held. A relaxation stops, often at its first step in the second functional, once it is predicted to gain under 4 meV more in the first or 8 meV in the second, and that gain is counted. One that runs out of steps may have up to 50 meV left. The size correction (after Kumagai and Oba) uses a static permittivity of 16.2 to 19.0 by axis, from our DFT code's perturbation theory with r²SCAN. That functional gives this crystal next to no gap, so the permittivity is a rough one, from a coarse k-mesh that avoids the points of high symmetry.", "VASP then ran HSE06 on two of the defect's structures and on the perfect cell, with the atoms held. Those are the states that were stable in r²SCAN or might become so, and the hybrid hasn't tested any other charge. The valence-band top is the perfect cell's highest level, moved by r²SCAN's step from its k-point to the true top, and the gap of 0.4 eV is HSE06's by our DFT code. Spin–orbit coupling is left out, and may narrow that gap by up to a few tenths of an eV.", "As the Fermi level rises through the gap, the defect's charge goes from +1 to 0. (+1/0) is shallow: no deeper state of its electron was found, and a hydrogen-like model with a calculated band mass of 0.095 free-electron masses binds it by under 0.01 eV. No negative state was found to be stable in the gap (though the crossing (+1/−1) lies only 0.18 eV inside the conduction band).", "Counting from the valence-band top, the study from r²SCAN+rVV10's energies, in the same gap, has (+1/−1) at 0.28 eV.", "At a charge of +1, it has 1 Ge at 1.79 Å, where Se had 2 Cu at 2.40 Å, 1 Ge at 2.42 Å and 1 Hg at 2.71 Å (of which 2 Cu are now 3.51 to 3.64 Å away and 1 Hg is now 3.11 Å away), and lies 0.9 Å off the site, and 2 Cu atoms have moved 0.6 to 0.7 Å away from the defect's site.", "With so narrow a gap in r²SCAN the bands are far from parabolic, so the band mass is rough, and so is a shallow level's depth. Only the nearest neighbours are listed, so longer bonds may be left out.", "In r²SCAN+rVV10 the crystal's bands meet or nearly do, so its step to the valence-band top is rough."]}, "run_times": {"this_property": ["Our DFT code, r²SCAN single point (8 atoms, 48 k-points): 11 s on 4 vCPUs (AMD EPYC).", "Our DFT code, r²SCAN single point (8 atoms, 432 k-points): 17 s on 16 vCPUs (AMD EPYC).", "Our DFT code, r²SCAN single point with band energies (8 atoms, 216 k-points, bands at 282 k-points): 35 s on 16 vCPUs (AMD EPYC).", "Our DFT code, r²SCAN single point with band energies, 3 runs (8 atoms): from 13 s (5×5×5 k-mesh, bands at 4 k-points) to 29 s (216 k-points, bands at 15 k-points) on 4 vCPUs (AMD EPYC), summing to 69 s.", "Our DFT code, HSE06 single point with band energies, 2 runs (8 atoms, 75 k-points): 2.3 min (bands at 2 k-points) and 2.4 min (bands at 5 k-points) on 16 vCPUs (AMD EPYC).", "Our DFT code, HSE06 single point (8 atoms, 75 k-points): 1.8 min on 16 vCPUs (AMD EPYC).", "Our DFT code, r²SCAN DFPT permittivity and Born charges with their ground state (8 atoms, 42 k-points): 3.1 min on 16 vCPUs (AMD EPYC).", "Our DFT code, r²SCAN DFPT Γ-point phonons with their ground state (8 atoms, 42 k-points): 14 min on 16 vCPUs (AMD EPYC).", "pydefect, finite-size charge corrections, 24 runs: 2 to 6 s each on 4 vCPUs, summing to 77 s.", "Its runs, timed or not, include those on the perfect crystal, and the semilocal search for the defect's structures."]}}